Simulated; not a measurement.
{"formula": "Na3Y2ScTe6", "space_group": "C2/m", "property": "band gap", "method": {"name": "HSE06, without phonons or spin–orbit coupling, but for the values that name the coupling", "program": "dft", "known_error": "In our tests on 150 semiconductors to which it gave 1 to 4 eV, HSE06 missed the measured gap by 0.3 eV on average, and was up to about 1 eV too narrow in ionic ones."}, "notes": ["HSE06's band edges were sought on its k-mesh, at points where the ground state's bands lie at or near their edges, and where its own levels pointed to a narrower gap. So a place that symmetry doesn't fix is usually taken from those bands, and is only rough.", "The change that spin–orbit coupling makes to the gap is from HSE06 made self-consistent with it.", "In our tests on 16 gaps under 4 eV, HSE06 with the coupling was 0.2 eV narrower than measured on average, and it can be 1 eV narrower in an ionic crystal.", "Coordinates of k are in the reciprocal axes of the conventional cell."], "values": {"band_gap_eV": 1.68, "gap_type": "indirect", "valence_top_at": "Γ", "conduction_bottom_at": "zone-boundary point k = (0, 1, 0)", "least_direct_gap_eV": 2.39, "least_direct_gap_at": "near k = (0, 0.73, 0)", "band_gap_with_spin_orbit_eV": 1.36, "least_direct_gap_with_spin_orbit_eV": 2.22}, "structure": {"cell": {"a": 7.511, "b": 13.015, "c": 7.834, "beta": 108.65}, "sites": [["Na", "2a", 0, 0, 0], ["Na", "4g", 0, 0.3297, 0], ["Y", "4h", 0, 0.1661, 0.5], ["Sc", "2d", 0, 0.5, 0.5], ["Te", "4i", 0.2555, 0, 0.7316], ["Te", "8j", 0.238, 0.3388, 0.7313]], "relaxed_in": "r²SCAN+rVV10", "starting_structure": "a calculated one from the Alexandria database"}, "ground_state": {"method": "r²SCAN+rVV10", "program": "dft", "energy_above_hull_meV_per_atom": 5, "band_gap_eV": 1.27, "band_gap_with_spin_orbit_eV": 0.99, "magnetic_order": "none"}, "run_times": {"this_property": ["HSE06 single point with band energies, 2 runs (12 atoms): 30 s (18 k-points, bands at 2 k-points) and 35 s (36 k-points, bands at 5 k-points) on 16 vCPUs (Intel Xeon).", "HSE06+SOC single point with band energies (12 atoms, 18 k-points, bands at 2 k-points): 64 s on 32 vCPUs (Intel Xeon).", "Together these used 51 vCPU-minutes."]}}